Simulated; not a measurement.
{"formula": "Zr6IrIn", "space_group": "R-3", "property": "Bader charges", "method": {"name": "r²SCAN, with Bader's analysis of the density", "program": "our DFT code", "known_error": "In our tests on over 100 crystals, our DFT code's and VASP's mean charges of an element differed by 0.01 e in the median, and by about 0.3 e at most, in perchlorates, where our DFT code's match a calculation with all the electrons."}, "notes": ["A Bader charge is not an oxidation state: in a salt it's usually smaller, and in an alloy it also counts how the atoms share the space.", "Our own script averages the atoms' charges, and gives any maximum of the density on a bond between two like atoms of a non-metal or metalloid to those atoms.", "Electrons between the atoms, as in an electride, count as an atom's unless the density has a maximum there.", "The values leave out spin–orbit coupling."], "values": {"mean_charges_e": {"Zr": 0.72, "Ir": -2.87, "In": -1.44}, "mean_basin_volumes_Å3": {"Zr": 18.7, "Ir": 31.1, "In": 28.2}}, "structure": {"cell": {"a": 8.136, "c": 8.981}, "sites": [["Zr", "18f", 0.0125, 0.2427, 0.2235], ["Ir", "3a", 0, 0, 0], ["In", "3b", 0, 0, 0.5]], "relaxed_in": "r²SCAN", "starting_structure": "a calculated one from the Alexandria database"}, "ground_state": {"method": "r²SCAN", "program": "our DFT code", "energy_above_hull_meV_per_atom": 66, "magnetic_order": "none"}, "run_times": {"this_property": ["Our DFT code, r²SCAN single point with Bader charges (8 atoms, 540 k-points): 38 s on 4 vCPUs (AMD EPYC)."]}}